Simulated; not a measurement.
{"formula": "Mg2ZnN2", "space_group": "I4/mmm", "property": "point defect", "of": {"defect": "interstitial H"}, "method": {"name": "HSE06 supercell at one k-point, with the atoms held where r²SCAN left them after a search in PBEsol, and corrected for its size", "program": "VASP 6.6.1, with our DFT code for the band gap and the permittivities, and pydefect 0.10.1 for the correction", "known_error": "Hydrogen's levels were 0.09 eV from measured ones on average in eight semiconductors."}, "notes": ["Charges from +1 to −1 were calculated, in a supercell of 65 atoms whose images lie 10.0 Å apart. There, at one mean-value k-point, away from Γ, VASP relaxed ten defect structures with PBEsol, and then, with r²SCAN, the best at each charge that the defect held. A relaxation stops, often at its first step in the second functional, once it is predicted to gain under 4 meV more in the first or 8 meV in the second, and that gain is counted. One that runs out of steps may have up to 50 meV left. The size correction (after Kumagai and Oba) uses a static permittivity of 11.7 to 12.7 by axis.", "Only its likeliest places were calculated, so a lower one may have been missed. Only the nearest neighbours are listed, so longer bonds may be left out."], "values": {"host_band_gap_eV": 1.33, "stable_charges": [1, -1], "transition_levels": [{"charges": "+1/-1", "above_valence_band_eV": 1.01, "below_conduction_band_eV": 0.32}]}, "structure": {"cell": {"a": 3.128, "c": 12.132}, "sites": [["Mg", "4e", 0, 0, 0.3277], ["Zn", "2a", 0, 0, 0], ["N", "4e", 0, 0, 0.1504]], "relaxed_in": "r²SCAN", "starting_structure": "a calculated one, made by putting other elements into a structure from the Materials Project or the Crystallography Open Database and relaxing it with the learned potential PET-OMat"}, "ground_state": {"method": "r²SCAN", "program": "our DFT code", "energy_above_hull_meV_per_atom": 62, "magnetic_order": "none"}, "notes_on_the_results": {"notes": ["VASP then ran HSE06 on two of the defect's structures and on the perfect cell, with the atoms held. Those are the states that were stable in r²SCAN or might become so, and the hybrid hasn't tested any other charge. The valence-band top is the perfect cell's highest level, moved by r²SCAN's step from its k-point to the true top, and the gap of 1.3 eV is HSE06's by our DFT code.", "As the Fermi level rises through the gap, the defect's charge goes from +1 to −1. (+1/−1) lies 1.01 eV above the valence-band top and 0.32 eV below the conduction-band bottom. It takes more than one electron at once (negative U), and there the charge 0 lies 0.28 eV higher by a hydrogen-like estimate.", "Counting from the valence-band top, the study from r²SCAN's energies, in the same gap, has (+1/−1) at 1.01 eV.", "At a charge of +1, it has 1 N at 1.05 Å. At a charge of −1, it has 2 Mg at 2.05 Å and 4 Zn at 2.10 to 2.13 Å.", "The remaining notes are on the crystal's structure and ground state.", "The crystal lies 62 meV per atom above another structure of this formula, one from our own calculations in space group I4/mmm too but with its atoms arranged differently.", "At its size, the gap in r²SCAN is typically 20 to 40% too narrow, by our tests, and can be under half the real one."]}, "run_times": {"this_property": ["Our DFT code, r²SCAN single point (5 atoms, 144 k-points): 3 s on 4 vCPUs (Intel Xeon Platinum 8488C).", "Our DFT code, HSE06 single point with band energies (5 atoms, 243 k-points, bands at 2 k-points): 17 s on 16 vCPUs (Intel Xeon).", "Our DFT code, r²SCAN single point with band energies (5 atoms, 486 k-points, bands at 4 k-points): 3 s on 4 vCPUs (Intel Xeon 6975P-C).", "Our DFT code, r²SCAN DFPT Γ-point phonons, permittivity and Born charges with their ground state (5 atoms, 400 k-points, further k-points of its own for the field's response): 14 s on 16 vCPUs (AMD EPYC).", "pydefect, finite-size charge corrections, 12 runs: 1 to 2 s each on 4 vCPUs, summing to 22 s.", "Its runs, timed or not, include those on the perfect crystal, and the semilocal search for the defect's structures."]}}